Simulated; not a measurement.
{"formula": "Li3Sb", "space_group": "Fm-3m", "property": "band gap under pressure", "method": {"name": "r²SCAN, from cells of slightly less and more volume with the shape and atoms relaxed, at 0 K", "program": "dft", "known_error": "In our tests of r²SCAN on nine mostly stiff crystals without moments, the gap's dE/d ln V was on average 1.0 eV from the measured one and its dE/dP 7 meV per GPa, though a soft crystal's error per GPa can be many times that."}, "notes": ["The slopes leave out spin–orbit coupling, which can change them.", "The remaining notes are on the crystal's structure and ground state.", "A real form can lie above another if it is made at high pressure or temperature. DFT can also misrank two forms, as r²SCAN puts rutile above anatase, and hcp Co above bcc.", "With spin–orbit coupling a gap in r²SCAN is usually too narrow, so it needn't be nearer the real one than the gap without."], "caution": "Some of these results are doubtful; see the notes after them.", "structure": {"cell": {"a": 6.546}, "sites": [["Li", "4a", 0, 0, 0], ["Li", "8c", 0.25, 0.25, 0.25], ["Sb", "4b", 0.5, 0.5, 0.5]], "relaxed_in": "r²SCAN", "starting_structure": "a measured one from the Crystallography Open Database"}, "values": {"gap_slope_with_pressure_meV_per_GPa": 13.7, "gap_slope_with_log_volume_eV": -0.46, "least_direct_gap_slope_with_log_volume_eV": -6.63, "hydrostatic_bulk_modulus_GPa": 33.6}, "ground_state": {"method": "r²SCAN", "program": "dft", "energy_above_hull_meV_per_atom": 10, "band_gap_eV": 1.1, "band_gap_with_spin_orbit_eV": 0.91, "magnetic_order": "none"}, "notes_on_the_results": {"notes": ["With 2% less and more volume (steps of 0.02 in ln V), and the shape and atoms relaxed, the pressure changes by +0.70 and −0.65 GPa, which is a bulk modulus of 33.6 GPa.", "The r²SCAN gap changes by +9 meV when squeezed and by −9 meV when stretched, so dE/d ln V is −0.46 eV and dE/dP is 13.7 meV per GPa.", "The least direct gap changes by +134 meV when squeezed and by −131 meV when stretched, so its dE/d ln V is −6.63 eV and its dE/dP is 197.4 meV per GPa.", "A slope of under 1 eV in the volume is within the method's error, so even its sign is unsure.", "The remaining notes are on the crystal's structure and ground state.", "The crystal lies 10 meV per atom above another structure of this formula, a measured one (COD 1010289) in space group P6_3/mmc.", "Without spin–orbit coupling, a narrow gap in r²SCAN of a compound of Sb, Te, Hg or Tl can be too wide as well as too narrow."]}, "run_times": {"this_property": ["r²SCAN relaxation in a fixed cell, 3 runs (4 atoms, 8×8×8 k-mesh, 1 step): 4 s each on 4 vCPUs (AMD EPYC), summing to 12 s.", "r²SCAN single point with band energies, 3 runs (4 atoms, 5×5×5 k-mesh, bands at 32 k-points): 4 to 5 s each on 4 vCPUs (AMD EPYC), summing to 14 s.", "Together these used 1.7 vCPU-minutes."]}}